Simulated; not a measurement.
{"material": "an amorphous solid of 43.1% SiO₂, 56.9% PbO by moles", "nominal_atomic_percent": {"O": 58.86, "Pb": 23.41, "Si": 17.73}, "how_its_cells_were_made": "The learned potential PET-MAD-S 1.6 cooled 6 melts of about 101 atoms (starting temperature 3800 to 4200 K) at 83 to 91 K/ps, with its pressure corrected to DFT's, to 45% of their starting temperature, and then to 300 K in a few ps. VASP, in r²SCAN+rVV10 without spin, then relaxed each glass's atoms and volume at 0 K. Springs kept the hot anions from pairing. So fast a quench leaves more disorder than a real glass has, and the composition may really crystallise or unmix.", "cells": 6, "density": {"method": "The volume that VASP's r²SCAN+rVV10 gave after the learned potential's quench.", "known_error": "It was 4% from the measured density (root mean square) in 45 oxide glasses and dense films.", "g_per_cm3": 6.21}, "thermal_conductivity": {"method": "Calculated by the harmonic theory of Allen and Feldman, in r²SCAN+rVV10 without spin, by our plane-wave PAW DFT code. That relaxed each cell's atoms again at its volume, to 0.003 eV/Å, and found its force constants by perturbation theory, at 500 eV and Γ. They were interpolated to 4×4×4 wavevectors, with the long-ranged forces of the Born charges. A mode's diffusivity sums its couplings to the others by the heat flux, and we gave that sum's delta function a Gaussian's standard deviation of 0.98 to 1 meV, which is four spacings of the lower half of the modes. The modes have Bose–Einstein statistics, and the structure is frozen at every temperature. Anharmonicity, the long free paths of sound waves, any electrons' heat and a film's interfaces are left out.", "known_error": "It usually reads low, and it failed its check on films. For about 55 bulk oxide glasses at room temperature, it gave a median 0.8 of the measured value, and 0.65 to 1.1 for eight in ten. About a quarter of those were measured as diffusivities, which we multiplied by our own heat capacities. For 19 oxide and nitride films the median was 0.8 too, but that range was 0.5 to 1.6, and it predicted the changes between one laboratory's films no better than assuming none. In–Zn and In–Ga–Zn oxides read 0.45 to 0.75, and no oxide of Hf or Zr could be checked. Other temperatures are nearly unchecked, and the cold values can be much lower still, as Si₃N₄'s was at 100 K.", "numerical_tests": "In tests on three to fourteen oxide cells each, other k-points, a higher cutoff or HSE06 moved the value at 300 K by under 2%. Twice the atoms moved Al₂O₃'s by 2%, and SiO₂'s by −1 ± 8%. VASP's force constants, with our own sum, agreed within 3% in two cells.", "cautions": ["Some of these results are doubtful; see the notes after them."], "at_300_k_w_per_m_k": 0.391, "its_standard_error_over_the_cells": 0.004, "by_cell_at_300_k_w_per_m_k": {"1": 0.395, "2": 0.401, "3": 0.404, "4": 0.379, "5": 0.384, "6": 0.381}, "thermal_diffusivity_at_300_k_mm2_per_s": 0.217, "by_temperature_w_per_m_k": {"100 K": 0.239, "150 K": 0.298, "200 K": 0.34, "250 K": 0.369, "300 K": 0.391, "400 K": 0.42, "500 K": 0.438, "600 K": 0.45}, "notes_on_the_results": {"cautions": ["In cell 4, some interpolated modes away from Γ are imaginary, and are left out."]}}, "minimum_thermal_conductivity": {"method": "Cahill and Pohl's formula, for comparison, with the speeds of sound from Voigt's averages of VASP's r²SCAN+rVV10 elastic constants. For those a learned potential proposed how the ions follow a strain.", "known_error": "For about 75 oxides and nitrides, the value at 300 K was a median 1.0 times the measured one, and 0.7 to 1.6 for eight in ten. Such cells' Young's moduli average about a fifth under the measured ones, so the speeds are probably a tenth low.", "longitudinal_and_transverse_speeds_km_per_s": [2.83, 1.53], "at_300_k_w_per_m_k": 0.48, "at_high_temperature_w_per_m_k": 0.5}, "thermodynamics": {"method": "Our harmonic sums over the same r²SCAN+rVV10 modes of our DFT code, at constant volume.", "known_error": "They weren't checked against measurements. They leave out anharmonicity, expansion, the glass transition and the configurational entropy.", "heat_capacity_j_per_g_k": {"100 K": 0.155, "150 K": 0.203, "200 K": 0.239, "250 K": 0.267, "300 K": 0.29, "400 K": 0.323, "500 K": 0.343, "600 K": 0.357}, "vibrational_entropy_at_300_k_j_per_k_and_mole_of_atoms": 24.8, "zero_point_energy_mev_per_atom": 72.4}, "vibrations": {"method": "Our sums over the same harmonic r²SCAN+rVV10 modes and Allen–Feldman diffusivities of our DFT code, with the cells pooled. A participation ratio is 1 where all atoms share a mode's energy equally.", "known_error": "They weren't checked against measurements. In four cells of various glasses, VASP's wavenumbers agreed within about 5 cm⁻¹ (root mean square). So small a cell describes the lowest band poorly, and overstates a localised mode's participation ratio.", "columns": ["per cent of the modes", "their mean diffusivity in mm²/s", "per cent of the conductivity at 300 K", "their mean participation ratio at Γ", "per cent of the infrared intensity at Γ, by the Born charges of every cell"], "by_wavenumber_per_cm": {"0 to 100": [22.5, 0.272, 38.3, 0.2, 1.8], "100 to 200": [15.7, 0.225, 21.3, 0.35, 8.9], "200 to 300": [11.2, 0.221, 14.0, 0.32, 6.2], "300 to 400": [10.6, 0.187, 9.9, 0.29, 5.2], "400 to 500": [11.5, 0.195, 9.7, 0.31, 12.8], "500 to 600": [5.1, 0.164, 3.2, 0.26, 4.3], "600 to 700": [2.4, 0.03, 0.2, 0.13, 1.4], "700 to 800": [2.4, 0.034, 0.2, 0.1, 2.6], "800 to 900": [5.6, 0.067, 0.7, 0.1, 16.5], "900 to 1000": [8.9, 0.158, 2.0, 0.15, 29.9], "1000 to 1100": [3.5, 0.13, 0.5, 0.08, 8.3], "1100 to 1200": [0.6, 0.053, 0.0, 0.02, 2.0]}}, "dielectric_response": {"method": "Perturbation theory in r²SCAN+rVV10 by our DFT code, on a shifted 2×2×2 mesh, with the ions' part from the harmonic modes at Γ. One soft mode can dominate that part in a cell, so these are medians over every cell.", "known_error": "These weren't themselves checked against measurements. In 356 oxide cells both constants were a median 2% above those of a method in VASP, whose static constant erred by about 25% against measured oxides. That one was 1.6 to 1.8 times too high for five of nine films with much La or Zr, and only 0.4 to 0.6 of the four highest measured constants, those of Nb₂O₅, SrTa₂O₆, LaLuO₃ and a bismuth borate.", "electronic_dielectric_constant": 3.72, "static_dielectric_constant": 15.0, "mean_born_charges_e": {"O": -2.12, "Pb": 2.85, "Si": 3.31}}, "run_times": ["r²SCAN+rVV10 relaxation, perturbation theory with a field and Allen–Feldman sums in our DFT code, 6 runs (100 to 102 atoms): 626 to 869 s each on 16 vCPUs (AMD EPYC)."]}